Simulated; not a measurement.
{"formula": "HfZrC", "space_group": "C2/m", "property": "orbital make-up of the electronic states", "method": {"name": "r²SCAN, with Löwdin's projections of the states", "program": "our DFT code", "known_error": "In our tests on 61 crystals, our DFT code and VASP agreed within 0.05 eV on a centre and 1 point on a share nine times in ten, but another choice of orbitals often changes a share by 10 to 60% of itself, and typically moves a centre by 0.1 eV, or by 0.3 for an early metal's d and 0.7 for a metal's p."}, "notes": ["Our DFT code projects the states on free atoms' orbitals, made orthogonal by Löwdin's method, and our own script averages over energy, so counts and shares are approximate.", "A shell's centre is the mean energy of the middle 80% of its filled states, over all its element's atoms, and its marks are the means around their 10% and 90% points. Its count includes its share of the bonds, so a formally empty shell has one too.", "Energies are from the Fermi level, and states are counted down to −17 eV. A shell may have gaps between its marks, so its centre is a mean and needn't be a level. Weight in a distant band can pull a mark far out, and the centre too.", "Densities of states are of both spins, and are converged to about 5%, except beside narrow peaks and in dips. Those at the Fermi level are averaged over about 0.1 eV, so beside a steep edge they take in its tail.", "The rest of the states lies in shells that aren't named, such as most elements' outer s, or in no orbital, as between the atoms. Most metals' empty p shells aren't projected on, so their neighbours' counts and shares take in part of that weight.", "These states are calculated without spin–orbit coupling, which would split Hf 5d."], "values": {"filled_shells": {"Hf 5d": {"electrons_per_atom": 2.9, "centre_eV": -2.42, "lower_mark_eV": null, "upper_mark_eV": -0.6}, "Zr 4d": {"electrons_per_atom": 2.9, "centre_eV": -2.36, "lower_mark_eV": null, "upper_mark_eV": -0.5}, "C 2p": {"electrons_per_atom": 3.3, "centre_eV": -3.55, "lower_mark_eV": -5.0, "upper_mark_eV": -2.3}}, "states_at_the_fermi_level_per_eV_per_atom": 0.58, "mean_states_per_eV_per_atom_in_ranges_from_the_fermi_level": {"−1.5 to 0 eV": 0.63, "−0.3 to 0 eV": 0.38, "0 to 0.3 eV": 0.75, "0 to 1.5 eV": 0.57}, "shares_at_the_fermi_level_percent": {"Zr 4d": 45, "Hf 5d": 41, "C 2p": 4, "the rest": 9}, "states_at_the_fermi_level_per_eV_per_atom_of_its_element": {"Hf 5d": 0.72, "Zr 4d": 0.79, "C 2p": 0.076}}, "structure": {"cell": {"a": 10.795, "b": 3.311, "c": 5.738, "beta": 100.23}, "sites": [["Hf", "4i", 0.1162, 0, 0.3722], ["Zr", "4i", 0.3817, 0, 0.1271], ["C", "2a", 0, 0, 0], ["C", "2d", 0, 0.5, 0.5]], "relaxed_in": "r²SCAN", "starting_structure": "a calculated one from the Alexandria database"}, "ground_state": {"method": "r²SCAN", "program": "our DFT code", "energy_above_hull_meV_per_atom": 41, "magnetic_order": "none"}, "notes_on_the_results": {"notes": ["Part of Hf 5d lies far down, among the s bands, which pull its lower mark down to −7.3 eV, so that isn't given as a value.", "Part of Zr 4d lies far down, among the s bands, which pull its lower mark down to −6.8 eV, so that isn't given as a value.", "Within 1.5 eV of the Fermi level the density of states, per eV and atom and averaged over about 0.1 eV, is highest (0.94) at −1.20 eV. It stays above half of that from −1.88 to −0.58 eV. Within 1.5 eV of the Fermi level it is lowest (0.29) at −0.35 eV."]}, "run_times": {"this_property": ["Our DFT code, r²SCAN single point with density of states (6 atoms, 847 k-points, 5,292-point k-mesh for the density of states): 33 s on 16 vCPUs (AMD EPYC)."]}}